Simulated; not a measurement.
{"formula": "AmOF", "space_group": "R-3m", "property": "electric field gradients and quadrupole couplings", "method": {"name": "r²SCAN", "program": "dft", "known_error": "In our tests on 74 crystals, none a known magnet or with a U, 83 quadrupole couplings lay typically 10% from the measured ones, but small ones can be far off, and in four salts with nearly degenerate d orbitals Fe's Mössbauer splittings were mostly 1.6 to 3 times too large."}, "notes": ["The gradients are for atoms at rest. Vzz is the tensor's principal value of largest size. A coupling is the size of eQVzz/h, for the isotope's tabulated quadrupole moment Q (Stone, IAEA, INDC(NDS)-0833, 2021).", "Spin–orbit coupling is left out, which can move the gradients at and beside Am. In our tests it moved some heavy elements' by next to nothing, and Bi's in Bi₂Se₃ by over half.", "The gradients are those of the magnetic state, whose order, uneven filling of the orbitals or slight distortion can give a site a gradient or an asymmetry that the structure's symmetry forbids. Where it makes a site's atoms differ, the largest is given. An NQR line leaves out the hyperfine field of that order, which would split it.", "The remaining notes are on the crystal's structure and ground state.", "Nearly all the compounds of Am from which the hull is built are copies of like elements' compounds, so a missing competing phase is likelier than usual.", "A partly filled 5f shell has several states in r²SCAN, and a calculation can end in one that is up to 0.1 eV per atom above the lowest, with another gap and another ranking of the magnetic orders. In our tests against measurement, r²SCAN bound trivalent americium too weakly, by about 0.8 eV for each Am atom, and tetravalent by 0.4. So it can make americium divalent where it really isn't.", "The ground state's moments on americium are the spins alone, without the orbital moments that spin–orbit coupling brings. In trivalent americium, the usual kind, the orbital moment cancels the spin, so americium may really have no moment.", "r²SCAN puts the filled 5f levels of americium too high and the empty ones too low, so the real gap may be much wider than r²SCAN's, as it was by 1.5 to 2 eV in our tests of three dioxides.", "The ground state's two gaps alone don't show whether spin–orbit coupling has inverted the bands.", "With spin–orbit coupling a gap in r²SCAN is usually too narrow, unless the bands are inverted, so it needn't be nearer the real one than the gap without.", "r²SCAN can choose the wrong magnetic order, or give one to a crystal that really has none."], "structure": {"cell": {"a": 3.95, "c": 19.601}, "sites": [["Am", "6c", 0, 0, 0.2415], ["O", "6c", 0, 0, 0.1231], ["F", "6c", 0, 0, 0.3705]], "relaxed_in": "r²SCAN", "starting_structure": "a guess, made by putting other elements into another crystal's structure, with its cell estimated from like compounds, by learned potentials and a fit to DFT's volumes"}, "values": {"sites": {"Am": {"Vzz_1e21_V_per_m2": null}, "O": {"Vzz_1e21_V_per_m2": -0.43, "asymmetry": 0.0, "Vzz_axis": "along c (towards a neighbouring Am)", "isotope": "17O", "quadrupole_coupling_size_MHz": 0.264, "highest_NQR_line_MHz": 0.079}, "F": {"Vzz_1e21_V_per_m2": 1.26, "asymmetry": 0.0}}}, "ground_state": {"method": "r²SCAN", "program": "dft", "energy_above_hull_meV_per_atom": 0, "magnetic_order": "antiferromagnetic"}, "notes_on_the_results": {"notes": ["In 10²¹ V/m², Vzz comes out as +5.58 (asymmetry 0.00) at Am. That isn't given as a value, since the f shell may be partly filled, and this calculation can't be relied on for which of its orbitals are filled.", "By Löwdin's projections, O's p orbital along the axis of Vzz holds 1.64 electrons, and the two across it 1.63 each on average. These counts move charge from anions to cations, so they compare only between sites with like neighbours, and to about 0.03 electron. In our tests an imbalance of under 0.2 electron followed the gradient poorly."]}, "run_times": {"this_property": ["r²SCAN single point with electric field gradients (6 atoms, 500 k-points, spin-polarised): 54 s on 4 vCPUs (Intel Xeon).", "r²SCAN single point (6 atoms, 500 k-points, spin-polarised): 63 s on 4 vCPUs (Intel Xeon).", "Together these used 7.8 vCPU-minutes."]}}